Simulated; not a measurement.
{"formula": "La4Si2O7Se3", "space_group": "I4_1/amd", "property": "vacancy", "of": {"defect": "La vacancy", "site": ["La", "16h", 0, 0.0094, 0.3343], "charge": 0}, "method": {"name": "r²SCAN supercell, relaxed in a fixed cell", "program": "dft", "known_error": "In 25 pure metals the vacancy's energy was 0.3 eV from the measured one on average and up to 1.1 eV off, and five vacancies other than O's in compounds with a gap were 0.2 to 1.1 eV too low; no alloy or metallic compound was checked, and of magnetic compounds only two oxides, whose O vacancies were 0.3 and 0.9 eV too high."}, "notes": ["It is in a supercell of 64 atoms that repeats every 11.4 Å.", "In the compound the chemical potential of La is at most its element's, and wherever it is lower, the vacancy costs less by as much.", "Only the neutral defect was calculated, though in a crystal with a gap a charged one may cost less.", "An element's sites are numbered in the order in which the structure lists them.", "The remaining notes are on the crystal's structure and ground state.", "The gap in r²SCAN is typically 20 to 30% too narrow, by our tests."], "caution": "Some of these results are doubtful; see the notes after them.", "structure": {"origin_choice": 2, "cell": {"a": 12.307, "c": 14.75}, "sites": [["La", "16g", 0.1719, 0.4219, 0.875], ["La", "16h", 0, 0.0094, 0.3343], ["Si", "16h", 0, 0.1266, 0.0944], ["O", "8e", 0, 0.25, 0.1376], ["O", "16h", 0, 0.0274, 0.1698], ["O", "32i", 0.1155, 0.1098, 0.0421], ["Se", "4a", 0, 0.75, 0.125], ["Se", "4b", 0, 0.25, 0.375], ["Se", "16f", 0.3529, 0, 0]], "relaxed_in": "r²SCAN", "starting_structure": "a calculated one from the Materials Project"}, "values": {"formation_energy_with_its_atom_put_in_its_element_eV": 9.03, "the_same_with_no_atom_moved_eV": 10.92, "element_as": "double hcp La (space group P6_3/mmc)", "change_of_net_moment_muB": null}, "ground_state": {"method": "r²SCAN", "program": "dft", "energy_above_hull_meV_per_atom": 0, "magnetic_order": "none"}, "notes_on_the_results": {"notes": ["Of the sites that DFT relaxed, the cheapest is La2. In the unrelaxed cell, electrons or holes crowd the bands, for which our own rough estimate has taken 0.45 eV off. Without such corrections, relaxing gains 2.11 eV.", "Relaxing moves the nearest atoms: 3 O by 0.18 to 0.39 Å outwards. The distances that shorten by 0.4 Å or more, to under 3.6 Å, are 1 Se–Se from 4.02 to 2.36 Å and 1 O–Se from 3.94 to 3.46 Å. Further out, 2 Se move by 0.8 to 1.0 Å.", "It has no moment in this cell, where both spins share an odd number of electrons equally, though a lone vacancy would have at least one unpaired. A state with 1.0 μB lies 0.04 eV lower in this cell. It was set aside, since it lies higher once each has its estimated correction for band filling. That estimate is rough for such a vacancy, so its moment is unsure. The crystal's gap in r²SCAN is 2.71 eV, and the vacancy leaves 2.0 empty states in it, about 1.5 eV above the valence band, and 1.0 holes in the valence band or near it. Electrons or holes crowd the band of so small a cell, and an estimate of that, 0.25 eV, has been taken off the energy. Even so, the vacancy's energy can lie 0.5 eV from a lone one's.", "Many real oxides, nitrides and halides trap a hole on one or two anions beside a cation's vacancy, and a functional without exact exchange tends to spread it. So such a vacancy's empty levels may lie much deeper in the gap, and nothing here shows that it is a shallow acceptor.", "A learned potential (PET-OMat) gave DFT its first guesses. It also pushed the atoms around this vacancy to look for other minima, and the lowest that it reached in that way led DFT to the form that counts. Such a search can miss a still lower one. Eight further starting structures for DFT, on one of the sites, had a new bond between two of the vacancy's anions, or one anion moved into the empty site. Those gave no clearly lower form. Also relaxed: La2 from a starting structure with an anion in the empty site, 0.13 eV higher, but 0.12 eV lower without our estimates for crowded bands (its largest move is Se's 1.81 Å and its shortest new contact is Se–Se at 2.35 Å); La2 from a starting structure with bonded anions, 0.27 eV higher (its largest move is Se's 0.64 Å and its shortest new contact is Se–Se at 2.42 Å); La2 from its first guess, 0.48 eV higher (its largest move is O's 0.33 Å); La1 from the undistorted crystal, 0.84 eV higher; La1 from a pushed guess, 1.08 eV higher; La2 from a starting structure with an anion in the empty site, 2.05 eV higher."]}, "run_times": {"this_property": ["The learned potential PET-OMat, relaxations of a supercell with a vacancy (63 atoms, 2 defect positions): 1.7 min on 16 vCPUs (AMD EPYC).", "r²SCAN relaxation in a fixed cell, 27 runs (2×2×2 k-mesh): from 31 s (63 atoms, 7 steps) to 3.2 min (63 atoms, spin-polarised, 9 steps) on 16 vCPUs, summing to 41 min.", "r²SCAN single point, 32 runs: from 15 s (64 atoms, 16 k-points) to 76 s (63 atoms, 2×2×2 k-mesh, spin-polarised) on 16 vCPUs, summing to 25 min.", "r²SCAN single point (64 atoms, 2×2×2 k-mesh): 23 s on 4 vCPUs (AMD EPYC).", "Together these used 18 vCPU-hours.", "Its runs, timed or not, include those on the perfect crystal, but not any shared ones behind its element's energy."]}}